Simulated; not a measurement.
{"series": "Ions by the loss of X from Al(NH3)X2, in the gas", "what_changes": "the ligand X", "about": "These values are gathered from the members' own records, and the series may have further members that aren't given here. A pair of members is compared in the methods that have both. The methods disagree on it if two put it in opposite orders, each by more than any stated margin, and it's otherwise too close to tell if one is within that margin. Signs are counted likewise. A percentage is null where the mean size is within the margin. Agreement between methods doesn't show that they're right.", "quantities": [{"quantity": "the threshold at 0 K of dissociative attachment, with the electron on what is lost, in eV", "methods_and_checks": ["A threshold is the least energy that an electron has to bring for the parts at rest, with no barrier or resonance calculated, and a negative one means that the step gives out energy. Single points in PySCF, in a triple-zeta basis with diffuse functions (quadruple zeta for CCSD(T)), on ωB97X-D3(BJ) structures, with a shared spin–orbit shift and, unless the value is vertical, zero-point energy. A member may never have been made. Each ion has the lowest form that any start reached. Other isomers weren't searched for, and may lie lower. Thresholds of attachment aren't checked against measurements."], "members": [{"member": "e⁻ + AlH2(NH3) → AlH(NH3) + H⁻ (X = H)", "ωB97M-V": 1.6, "PBE0-D3(BJ)": 1.95, "r²SCAN-D4": 2.06, "B2GP-PLYP-D3(BJ)": 1.99, "CCSD(T)": 1.78}, {"member": "e⁻ + AlMe2(NH3) → AlMe(NH3) + CH3⁻ (X = Me)", "ωB97M-V": 2.12, "PBE0-D3(BJ)": 2.44, "r²SCAN-D4": 2.53, "B2GP-PLYP-D3(BJ)": 2.32, "CCSD(T)": 2.22}, {"member": "e⁻ + AlCl2(NH3) → AlCl(NH3) + Cl⁻ (X = Cl)", "ωB97M-V": -0.04, "PBE0-D3(BJ)": 0.28, "r²SCAN-D4": 0.46, "B2GP-PLYP-D3(BJ)": 0.2, "CCSD(T)": 0.18}], "agreement": {"margin": 0.05, "all methods": {"on_each_member's_sign": {"agree": 2, "disagree": 0, "too_close_to_tell": 1}, "on_each_pair's_order": {"agree": 3, "disagree": 0}}, "PBE0-D3(BJ) against ωB97M-V": {"on_each_member's_sign": {"agree": 2, "disagree": 0, "too_close_to_tell": 1}, "on_each_pair's_order": {"agree": 3, "disagree": 0}, "mean_difference": 0.33, "mean_absolute_difference_as_percent_of_the_mean_size": 26.3, "mean_absolute_difference_in_changes_between_members_as_percent_of_their_mean_size": 1.4}, "r²SCAN-D4 against ωB97M-V": {"on_each_member's_sign": {"agree": 2, "disagree": 0, "too_close_to_tell": 1}, "on_each_pair's_order": {"agree": 3, "disagree": 0}, "mean_difference": 0.457, "mean_absolute_difference_as_percent_of_the_mean_size": 36.4, "mean_absolute_difference_in_changes_between_members_as_percent_of_their_mean_size": 4.2}, "B2GP-PLYP-D3(BJ) against ωB97M-V": {"on_each_member's_sign": {"agree": 2, "disagree": 0, "too_close_to_tell": 1}, "on_each_pair's_order": {"agree": 3, "disagree": 0}, "mean_difference": 0.277, "mean_absolute_difference_as_percent_of_the_mean_size": 22.1, "mean_absolute_difference_in_changes_between_members_as_percent_of_their_mean_size": 8.8}, "CCSD(T) against ωB97M-V": {"on_each_member's_sign": {"agree": 2, "disagree": 0, "too_close_to_tell": 1}, "on_each_pair's_order": {"agree": 3, "disagree": 0}, "mean_difference": 0.167, "mean_absolute_difference_as_percent_of_the_mean_size": 13.3, "mean_absolute_difference_in_changes_between_members_as_percent_of_their_mean_size": 5.6}}}, {"quantity": "the threshold at 0 K of dissociative ionisation, in eV", "methods_and_checks": ["A threshold is the least energy that an electron has to bring for the parts at rest, with no barrier or resonance calculated, and a negative one means that the step gives out energy. Single points in PySCF, in a triple-zeta basis with diffuse functions (quadruple zeta for CCSD(T)), on ωB97X-D3(BJ) structures, with a shared spin–orbit shift and, unless the value is vertical, zero-point energy. A member may never have been made. Each ion has the lowest form that any start reached. Other isomers weren't searched for, and may lie lower. The check that follows covers only the members that are marked as within it. On 16 measured thresholds of dissociative ionisation (of halomethanes, three hydrides and three carbonyls), ωB97M-V is off by a mean of 0.25 eV (2.1%), which passes the limit of 3% that was set beforehand, as do its trends."], "members": [{"member": "e⁻ + AlH2(NH3) → AlH(NH3)⁺ + H + 2 e⁻ (X = H)", "ωB97M-V": 8.95, "PBE0-D3(BJ)": 8.97, "r²SCAN-D4": 9.06, "B2GP-PLYP-D3(BJ)": 8.91, "CCSD(T)": 9.09}, {"member": "e⁻ + AlMe2(NH3) → AlMe(NH3)⁺ + CH3 + 2 e⁻ (X = Me)", "ωB97M-V": 8.49, "PBE0-D3(BJ)": 8.51, "r²SCAN-D4": 8.43, "B2GP-PLYP-D3(BJ)": 8.44, "CCSD(T)": 8.62}, {"member": "e⁻ + AlCl2(NH3) → AlCl(NH3)⁺ + Cl + 2 e⁻ (X = Cl)", "ωB97M-V": 10.88, "PBE0-D3(BJ)": 10.93, "r²SCAN-D4": 11.0, "B2GP-PLYP-D3(BJ)": 10.86, "CCSD(T)": 10.97}], "agreement": {"margin": 0.05, "all methods": {"on_each_member's_sign": {"agree": 3, "disagree": 0}, "on_each_pair's_order": {"agree": 3, "disagree": 0}}, "PBE0-D3(BJ) against ωB97M-V": {"on_each_member's_sign": {"agree": 3, "disagree": 0}, "on_each_pair's_order": {"agree": 3, "disagree": 0}, "mean_difference": 0.03, "mean_absolute_difference_as_percent_of_the_mean_size": 0.3, "mean_absolute_difference_in_changes_between_members_as_percent_of_their_mean_size": 1.3}, "r²SCAN-D4 against ωB97M-V": {"on_each_member's_sign": {"agree": 3, "disagree": 0}, "on_each_pair's_order": {"agree": 3, "disagree": 0}, "mean_difference": 0.0567, "mean_absolute_difference_as_percent_of_the_mean_size": 1.0, "mean_absolute_difference_in_changes_between_members_as_percent_of_their_mean_size": 7.5}, "B2GP-PLYP-D3(BJ) against ωB97M-V": {"on_each_member's_sign": {"agree": 3, "disagree": 0}, "on_each_pair's_order": {"agree": 3, "disagree": 0}, "mean_difference": -0.0367, "mean_absolute_difference_as_percent_of_the_mean_size": 0.4, "mean_absolute_difference_in_changes_between_members_as_percent_of_their_mean_size": 1.3}, "CCSD(T) against ωB97M-V": {"on_each_member's_sign": {"agree": 3, "disagree": 0}, "on_each_pair's_order": {"agree": 3, "disagree": 0}, "mean_difference": 0.12, "mean_absolute_difference_as_percent_of_the_mean_size": 1.3, "mean_absolute_difference_in_changes_between_members_as_percent_of_their_mean_size": 2.1}}}]}